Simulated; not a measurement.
{"formula": "BiSb5", "space_group": "Cc", "property": "Mössbauer parameters", "of": {"nucleus": "121Sb"}, "method": {"name": "r²SCAN+rVV10", "program": "dft", "known_error": "In our tests its isomer shifts missed 16 measured ones by 0.5 mm/s on average, and its quadrupole couplings missed 83 measured ones of various elements, three of them Sb's, by 10% in the median."}, "notes": ["The parameters are for atoms at rest. Velocities are for the γ ray of 37.13 keV. The coupling is eQVzz, for the ground level's tabulated quadrupole moment Q of −543 mb (Stone, IAEA, INDC(NDS)-0833, 2021). A site's number counts its element's sites in the structure's order.", "The isomer shift is against InSb, from the density at the nucleus by a straight line that is fitted to the measured shifts of 16 sites. In our tests that line put InSb itself at +0.47 mm/s, and not at zero. How well it ranks similar crystals hasn't been tested.", "Spin–orbit coupling is left out, which can move the gradients at and beside Bi and Sb. In our tests it moved some heavy elements' by next to nothing, and Bi's in Bi₂Se₃ by over half."], "values": {"sites": {"Sb1": {"isomer_shift_mm_per_s": -2.81, "quadrupole_coupling_mm_per_s": 2.77, "Vzz_1e21_V_per_m2": -6.32, "asymmetry": 0.23, "Vzz_axis": "at 53° to its shortest bond (to Sb)"}, "Sb2": {"isomer_shift_mm_per_s": -2.8, "quadrupole_coupling_mm_per_s": 2.82, "Vzz_1e21_V_per_m2": -6.42, "asymmetry": 0.27, "Vzz_axis": "at 54° to its shortest bond (to Sb)"}, "Sb3": {"isomer_shift_mm_per_s": -2.36, "quadrupole_coupling_mm_per_s": 2.88, "Vzz_1e21_V_per_m2": -6.57, "asymmetry": 0.52, "Vzz_axis": "at 62° to its shortest bond (to Sb)"}, "Sb4": {"isomer_shift_mm_per_s": -2.41, "quadrupole_coupling_mm_per_s": 3.41, "Vzz_1e21_V_per_m2": -7.79, "asymmetry": 0.48, "Vzz_axis": "at 72° to its shortest bond (to Sb)"}, "Sb5": {"isomer_shift_mm_per_s": -2.41, "quadrupole_coupling_mm_per_s": 2.69, "Vzz_1e21_V_per_m2": -6.14, "asymmetry": 0.58, "Vzz_axis": "at 63° to its shortest bond (to Sb)"}}, "mean_isomer_shift_mm_per_s": -2.56}, "structure": {"cell": {"a": 7.557, "b": 13.08, "c": 8.08, "beta": 108.14}, "sites": [["Bi", "4a", 0, 0.0821, 0], ["Sb", "4a", 0.0011, 0.2491, 0.5051], ["Sb", "4a", 0.0023, 0.4166, 0.0048], ["Sb", "4a", 0.2261, 0.4161, 0.701], ["Sb", "4a", 0.2363, 0.2527, 0.2012], ["Sb", "4a", 0.2395, 0.087, 0.703]], "relaxed_in": "r²SCAN+rVV10", "starting_structure": "a guess, made by putting other elements into another crystal's structure, and relaxing or resizing it with learned potentials"}, "ground_state": {"method": "r²SCAN+rVV10", "program": "dft", "energy_above_hull_meV_per_atom": 5, "magnetic_order": "none"}, "notes_on_the_results": {"notes": ["By Löwdin's projections, Sb2's valence shell holds 1.79 s and 3.15 p electrons, of which the p orbital along the axis of Vzz holds 1.11 electrons, and the two across it 1.02 each on average; Sb3's valence shell holds 1.78 s and 3.23 p electrons, of which the p orbital along the axis of Vzz holds 1.14 electrons, and the two across it 1.05 each on average; Sb4's valence shell holds 1.78 s and 3.23 p electrons, of which the p orbital along the axis of Vzz holds 1.14 electrons, and the two across it 1.04 each on average. These counts move charge from anions to cations, so they compare only between sites with like neighbours, and to about 0.03 electron. In our tests an imbalance of under 0.2 electron followed the gradient poorly. In a few test crystals an s electron was worth about −19 mm/s of shift, and a p electron +1."]}, "run_times": {"this_property": ["r²SCAN+rVV10 single point with electric field gradients, 2 runs (12 atoms): 25 s (240 k-points) and 39 s (567 k-points) on 16 vCPUs (AMD EPYC).", "r²SCAN+rVV10 single point (12 atoms, 240 k-points): 40 s on 16 vCPUs (AMD EPYC).", "Together these used 28 vCPU-minutes."]}}